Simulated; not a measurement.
{"material": "A free film of antipolar orthorhombic (Pbca) Hf0.5Zr0.5O2 with (011) faces, 8 layers of cations thick, at its crystal's own lattice, with 3 × (H2O taken up) on each face of the cell", "series": ["A free film of antipolar orthorhombic (Pbca) Hf0.5Zr0.5O2 with (011) faces, 8 layers of cations thick, at its crystal's own lattice, with both faces ended alike. What changes is the ending.", "A free film of a compound in the phase antipolar orthorhombic (Pbca) with (011) faces, 8 layers of cations thick, at its crystal's own lattice, with 3 × (H2O taken up) on each face of the cell. What changes is the compound.", "A free film of antipolar orthorhombic (Pbca) Hf0.5Zr0.5O2 with (011) faces, 8 layers of cations thick, at its crystal's own lattice, with n × (H2O taken up) on each face of the cell. What changes is the number n."], "method": "Plane-wave PAW DFT in VASP 6.6.1, with static nuclei and a 600 eV cutoff, on a neutral periodic film of Zr16Hf16O70H12 with 14 Å of vacuum and a dipole correction. It was cut from the crystal's r²SCAN+rVV10 structure (indexed on a cell of 10.023, 5.238 and 5.063 Å at 90.0°, 90.0° and 90.0°), with a face of 7.286 × 10.023 Å at 90.0°. Hf and Zr fill alternate planes, which cross the film. Energies are on a 1×1 k-mesh that is shifted off Γ. Levels are on a 2×2 one with Γ, which can miss a band's edge, and so are HSE06's energies, as differences from r²SCAN+rVV10's. One-shot HSE06 is HSE06's energy and levels on r²SCAN+rVV10's orbitals, without self-consistency. There is no vibrational energy, substrate or electrode. The learned potential PET-MAD, with an electrostatic term of ours, relaxed 2876 arrangements of a face on 3 cuts of the crystal, with the inside held, and then 96 whole films. With its steps, r²SCAN+rVV10 relaxed 6 structures, and this is the lowest that keeps the phase. The others ended +0.00, +0.01, +0.44, +0.44 and +0.49 eV from it. No larger cell was searched, and no other phase unless the film fell into it. Every atom was free, with no symmetry. The other functionals' values are single points on that structure and on its crystal's. By our own marks, a film keeps its phase if at most a twentieth of its middle layers' bonds break, as few are new, and as vectors they lie within 0.35 Å of the crystal's on average. A bond that moves by over 1.2 Å counts as broken.", "known_errors": ["r²SCAN+rVV10's adsorption energies of water, with no vibrations, against 10 heats measured on oxides' powders: 39% off on average (our mark is 25%), and 10 are too large in size; the changes between them are 59% off (mark 50%), and 26 of 33 go the right way. This missed our marks.", "r²SCAN+rVV10's adsorption energies of water and ammonia, with no vibrations, against 6 from thermal desorption off single faces of TiO2 and MgO: 24% off on average (our mark is 25%), and 5 are too large in size; the changes between them are 40% off (mark 50%), and 6 of 6 go the right way. This met our marks.", "r²SCAN+rVV10's surface energies with water, against 7 measured on powders: 62% off on average (our mark is 25%), and 0 are too large in size; the changes between them are 92% off (mark 50%), and 13 of 17 go the right way. This missed our marks.", "The crystals' ionisation energies in HSE06, one-shot or self-consistent, against 9 from photoemission on oxides and GaN: 7% off on average (our mark is 10%), and 3 are too large in size; the changes between them are 71% off (mark 50%), and 24 of 27 go the right way. This missed our marks.", "A search with twice the effort, from another seed, found a lower form, by over 0.02 J/m², in 3 of 34 films with an ending or moved ions that keep their phase. The largest gain was 0.09 J/m², or 8% of their mean surface energy.", "The records give the forms so found, but a film with no such start may have missed as much.", "With hydrogen on the faces, the levels depend on which of several nearly tied arrangements is lowest. In 33 of our first 94 watered films with several forms, those within 0.1 eV of each other differed by over 0.5 eV in the vacuum's step, and by up to 1.9 eV, or 30% of an ionisation energy.", "In PBEsol, Quantum ESPRESSO's energies for each area differ from VASP's by 1.1% on average, in 82 of our bare films.", "On average over the 306 of our bare Hf0.5Zr0.5O2 films that had both, one-shot HSE06 differs from self-consistent HSE06 by 0.2% in the energy for each area, +0.05 eV (+0.6%) in the ionisation energy and +0.13 eV (+2.4%) in the gap."], "thickness_at_the_crystal's_density_nm": 1.46, "r²SCAN+rVV10_phase": "Of the 162 bonds that its middle has as cut, it has broken 0, and it has made 0 new. As vectors they lie 0.04 Å from the crystal's. The coordination there is 6.9. So it keeps its phase.", "energies": {"about": "The film's energy over that of its crystal and the gases, for the area of its two faces, so it's their mean. The cell takes up 6 H2O, as free molecules at 0 K.", "surface_energy_J_per_m2": {"r²SCAN+rVV10": 0.689, "r²SCAN": 0.523, "PBEsol": 0.492, "LDA": 0.502, "one-shot HSE06": 0.484, "spread_as_percent_of_the_main_value": 30}, "the_compound's_usual_phase": "monoclinic (P2₁/c)", "the_film's_energy_over_that_phase's_crystal_and_the_gases_meV_per_cation": {"r²SCAN+rVV10": 217.9, "r²SCAN": 189.9, "PBEsol": 181.0, "LDA": 169.9, "one-shot HSE06": 192.7}, "its_own_crystal's_part_of_that_meV_per_cation": {"r²SCAN+rVV10": 21.6, "r²SCAN": 40.9, "PBEsol": 40.9, "LDA": 26.8, "one-shot HSE06": 54.8}, "coverage": "4.11 × (H2O taken up) per nm²", "energy_of_the_change_from_the_bare_film_eV": {"for": "each (H2O taken up)", "r²SCAN+rVV10": -1.835, "r²SCAN": -1.669, "PBEsol": -1.563, "LDA": -1.941, "one-shot HSE06": -1.507, "methods_agree_on_the_sign": "yes"}}, "r²SCAN+rVV10_stress": {"about": "The film's stress beyond its crystal's, as the mean of its two faces. It's positive where a face would shrink, and x is along the cell's first axis.", "surface_stress_N_per_m": {"xx": 2.08, "yy": -0.71, "xy": -0.36}}, "levels_eV": {"the_top's_vacuum_over_the_bottom's": {"r²SCAN+rVV10": -0.12, "r²SCAN": -0.12, "PBEsol": -0.1, "LDA": -0.1}, "about_the_edges": "Against the vacuum beside each face. The film's own edges are its last filled and first empty levels, wherever in the film they lie. The crystal's edges are those of the bulk, placed by the mean potential at the middle layers' cations, so they leave out surface states and confinement.", "the_film's_own_edges": {"r²SCAN+rVV10": {"top": {"ionisation_energy": 6.67, "electron_affinity": 2.25}, "bottom": {"ionisation_energy": 6.79, "electron_affinity": 2.36}, "gap": 4.42}, "one-shot HSE06": {"top": {"ionisation_energy": 7.44, "electron_affinity": 1.79}, "bottom": {"ionisation_energy": 7.56, "electron_affinity": 1.9}, "gap": 5.66}}, "the_crystal's_edges": {"r²SCAN+rVV10": {"top": {"ionisation_energy": 6.74, "electron_affinity": 2.28}, "bottom": {"ionisation_energy": 6.86, "electron_affinity": 2.39}, "gap": 4.47}, "one-shot HSE06": {"top": {"ionisation_energy": 7.5, "electron_affinity": 1.81}, "bottom": {"ionisation_energy": 7.61, "electron_affinity": 1.93}, "gap": 5.68}}, "change_in_the_crystal's_ionisation_energy_from_the_bare_film_as_the_faces'_mean": {"r²SCAN+rVV10": -0.35, "one-shot HSE06": -0.35, "methods_agree_on_the_sign": "yes"}}, "r²SCAN+rVV10_structure": {"about": "Coordinations are Hoppe's effective ones, with their weighted bond lengths. An anion's charge is Bader's, with its hydrogens'. A face's anions are those down to 1.2 Å under its outer layer of cations.", "space_group_within_0.05_A": "P1", "its_cut_leaves_two_like_faces": true, "the_crystal": {"coordination": 6.9, "bond_A": 2.141, "bader_charge_e": 2.67, "anions": ["8 O on 3 cations at 2.11 Å, -1.33 e", "8 O on 4 cations at 2.18 Å, -1.34 e"]}, "layers_of_cations_from_the_top": {"coordination": [5.8, 6.9, 6.8, 6.9, 6.9, 6.8, 6.9, 5.7], "bond_A": [2.096, 2.141, 2.14, 2.141, 2.141, 2.14, 2.142, 2.095], "bader_charge_e": [2.65, 2.67, 2.67, 2.67, 2.67, 2.67, 2.67, 2.65]}, "spacings_between_them_A": [1.745, 1.858, 1.806, 1.833, 1.804, 1.863, 1.743], "their_changes_from_the_crystal's_percent": [-4.2, 2.1, -0.8, 0.7, -0.9, 2.4, -4.2], "each_face's_anions_and_any_foreign_ones_inside": {"top": ["6 O on 3 cations at 2.12 Å, -1.32 e", "3 OH on 1 cation at 1.99 Å, -0.67 e", "3 OH on 2 cations at 2.16 Å, -0.69 e"], "bottom": ["6 O on 3 cations at 2.13 Å, -1.32 e", "3 OH on 1 cation at 1.99 Å, -0.66 e", "3 OH on 2 cations at 2.17 Å, -0.69 e"]}, "cell_A": [[7.286, 0.0, 0.0], [0.0, 10.023, 0.0], [0.0, 0.0, 32.4]], "fractional_positions": {"H": "0.7224 0.8929 0.7837; 0.7138 0.2748 0.7734; 0.2055 0.7087 0.7510; 0.0213 0.1945 0.7277; 0.4589 0.2137 0.7219; 0.5812 0.6886 0.7202; 0.6278 0.3122 0.2804; 0.7483 0.7859 0.2781; 0.1754 0.8030 0.2719; 0.9987 0.2878 0.2506; 0.4884 0.7242 0.2263; 0.4826 0.0986 0.2163", "O": "0.7952 0.8843 0.7594; 0.6405 0.3207 0.7533; 0.2949 0.7632 0.7372; 0.0167 0.2916 0.7267; 0.0148 0.0219 0.6984; 0.3785 0.2115 0.6977; 0.5148 0.9722 0.6973; 0.9903 0.5123 0.6966; 0.6564 0.7040 0.6959; 0.4889 0.4750 0.6953; 0.0074 0.7849 0.6732; 0.7546 0.2161 0.6691; 0.3675 0.7870 0.6416; 0.7460 0.4789 0.6416; 0.2458 0.5276 0.6412; 0.1304 0.2910 0.6409; 0.7469 0.9834 0.6396; 0.2494 0.0278 0.6382; 0.7391 0.7142 0.6149; 0.4902 0.2883 0.6130; 0.5002 0.0215 0.5865; 0.9985 0.9774 0.5864; 0.8659 0.2095 0.5848; 0.1094 0.7137 0.5848; 0.4813 0.5240 0.5844; 0.9863 0.4767 0.5839; 0.4850 0.7907 0.5567; 0.2330 0.2117 0.5566; 0.7380 0.5233 0.5305; 0.2386 0.4780 0.5299; 0.6043 0.2921 0.5286; 0.2254 0.9771 0.5282; 0.8552 0.7888 0.5279; 0.7295 0.0239 0.5270; 0.2264 0.7096 0.5006; 0.9744 0.2886 0.5003; 0.4794 0.9774 0.4742; 0.9806 0.0231 0.4739; 0.3476 0.2090 0.4724; 0.9671 0.5232 0.4722; 0.5984 0.7119 0.4718; 0.4710 0.4773 0.4707; 0.7153 0.2122 0.4445; 0.9680 0.7919 0.4444; 0.7242 0.4773 0.4177; 0.2228 0.5237 0.4174; 0.0945 0.2899 0.4157; 0.7050 0.9787 0.4154; 0.3374 0.7885 0.4154; 0.2108 0.0239 0.4148; 0.7113 0.7100 0.3879; 0.4617 0.2842 0.3860; 0.9593 0.9737 0.3633; 0.4586 0.0168 0.3620; 0.9630 0.4738 0.3602; 0.4594 0.5219 0.3602; 0.0732 0.7134 0.3597; 0.8365 0.2126 0.3593; 0.4457 0.7859 0.3314; 0.1939 0.2182 0.3282; 0.7218 0.5259 0.3058; 0.2143 0.4889 0.3055; 0.6943 0.0294 0.3041; 0.5473 0.3001 0.3040; 0.1887 0.9793 0.3034; 0.8265 0.7865 0.3027; 0.1814 0.7061 0.2732; 0.9095 0.2314 0.2637; 0.5626 0.6811 0.2468; 0.4151 0.1130 0.2411", "Hf": "0.7646 0.3848 0.7013; 0.7820 0.8939 0.6996; 0.5200 0.1140 0.6464; 0.5122 0.6100 0.6450; 0.2572 0.3856 0.5885; 0.2617 0.8840 0.5882; 0.9992 0.1154 0.5332; 0.0026 0.6153 0.5330; 0.7402 0.3855 0.4772; 0.7437 0.8860 0.4758; 0.4805 0.1155 0.4207; 0.4865 0.6165 0.4195; 0.2234 0.8869 0.3633; 0.2315 0.3857 0.3627; 0.9811 0.6103 0.3107; 0.9598 0.1076 0.3104", "Zr": "0.2486 0.8940 0.6918; 0.2267 0.3917 0.6910; 0.9748 0.6163 0.6389; 0.9841 0.1150 0.6379; 0.7211 0.3833 0.5817; 0.7265 0.8842 0.5804; 0.4635 0.1159 0.5255; 0.4667 0.6162 0.5242; 0.2050 0.3845 0.4684; 0.2084 0.8844 0.4682; 0.9454 0.1179 0.4135; 0.9496 0.6163 0.4131; 0.6949 0.3910 0.3561; 0.6866 0.8862 0.3547; 0.4246 0.1071 0.3011; 0.4415 0.6153 0.2993"}}, "notes_on_the_results": {"doubts": ["The bare film that its change counts from lies on another cut of the crystal, so that change includes rearranging the film from one cut to the other."]}, "run_times": ["a crystal's r²SCAN+rVV10 relaxation in VASP, with steps from PET-MAD, 2 runs (12 to 24 atoms): 255 to 776 s each on 16 vCPUs (AMD EPYC).", "a search of the faces with the learned potential PET-MAD, 10 runs (96 to 114 atoms): 537 to 1,973 s each on 16 vCPUs (AMD EPYC, Intel Xeon).", "a film's r²SCAN+rVV10 relaxation in VASP, with steps from PET-MAD, 7 runs (96 atoms): 887 to 2,197 s each on 16 vCPUs (AMD EPYC, Intel Xeon).", "a film's r²SCAN+rVV10 relaxation in VASP, with steps from PET-MAD, 8 runs (114 atoms): 577 to 2,297 s each on 32 vCPUs (AMD EPYC, Intel Xeon).", "relaxations with the learned potential PET-MAD, 5 runs (96 to 114 atoms): 50 to 126 s each on 8 vCPUs (AMD EPYC, Intel Xeon).", "a film's single points in VASP, in r²SCAN+rVV10, r²SCAN, PBEsol and the LDA, with Bader's charges by critic2 (114 atoms): 2,031 s on 32 vCPUs (AMD EPYC).", "a film's one-shot HSE06 single point in VASP, after one in r²SCAN+rVV10, 2 runs (96 to 114 atoms): 2,937 to 5,499 s each on 32 vCPUs (AMD EPYC).", "a crystal's single points in VASP, in r²SCAN+rVV10, r²SCAN, PBEsol and the LDA, with Bader's charges by critic2 (24 atoms): 464 s on 8 vCPUs (AMD EPYC).", "a crystal's one-shot HSE06 single point in VASP, after one in r²SCAN+rVV10, 2 runs (24 atoms): 281 to 757 s each on 16 vCPUs (AMD EPYC, Intel Xeon).", "a crystal's single points in VASP, in r²SCAN+rVV10, r²SCAN, PBEsol and the LDA, with Bader's charges by critic2, 2 runs (12 to 24 atoms): 322 to 505 s each on 16 vCPUs (AMD EPYC).", "a crystal's one-shot HSE06 single point in VASP, after one in r²SCAN+rVV10 (12 atoms): 210 s on 8 vCPUs (AMD EPYC).", "a film's single points in VASP, in r²SCAN+rVV10, r²SCAN, PBEsol and the LDA, with Bader's charges by critic2 (96 atoms): 2,984 s on 16 vCPUs (Intel Xeon).", "a molecule's r²SCAN+rVV10 relaxation in VASP, and its single points in the other functionals (3 atoms): 457 s on 16 vCPUs (AMD EPYC)."]}